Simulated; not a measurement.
{"material": "amorphous Si₈₁Sr₁₉ oxynitride with 57% N", "family": "silicate glasses and oxynitrides", "design": {"base": "Si", "second": "Sr", "second_percent": 19, "third": null, "third_percent": 0, "fourth": null, "fourth_percent": 0, "nitrogen": 57}, "nominal_atomic_percent": {"N": 33.33, "O": 25.15, "Si": 33.63, "Sr": 7.89}, "method": "One cell of this glass, which learned potentials quenched from the melt and DFT then relaxed. One cell's values scatter about the glass's. Springs kept the hot anions from pairing. So fast a quench leaves more disorder than a real glass has, and the composition may really crystallise or unmix. VASP then calculated the cells in r²SCAN+rVV10 at one k-point, without spin. A cell counts as relaxed if no force is over 0.15 eV/Å. A learned potential proposes how the ions follow a strain or a field, and directions in which it slides are pinned. That can leave one cell's modulus a fifth too high. The moduli are Voigt's averages, an upper bound. Neighbours are counted within 1.32 times the cation's usual distance to its three nearest anions, and their means are over the cations. The mean bond length averages each kind of bond's median. The formation energy is from the elements' crystals and molecules, whose runs had their own cutoff and k-meshes, with no correction. The electrons' responses are plain r²SCAN's. The spectrum is of independent electrons on a finer mesh, with the empty bands raised by HSE06's shift. Tauc's line is fitted where α is 30,000 to 200,000 per cm, and no gap is given where it ends well below the cells' lowest transitions. The index is at 633 nm, from ε∞ in a finite field, with that spectrum's dispersion.", "check_against_measurements": {"summary": "Against measurements on dense films and bulk glasses of oxides and oxynitrides, this method's mean error, and its root-mean-square error in a change, were: density 1% low and 5% (45 cases); Young's modulus 18% low and 21% (29 cases); index 1% high and 3% (34 cases); dielectric constant κ 3% low and 37% (76 cases); Tauc gap 13% low and 23% (31 cases, and 1 with no value). Over amorphous materials of all sorts, they were 1% high and 2% for 50 bond lengths, and 1% high and 13% for 53 coordination numbers. No formation energy or thermal conductivity was compared.", "properties": {"density": {"bar": "met", "least_change_taken_as_resolved": "12%"}, "Young's modulus": {"bar": "missed, with an error in a change of 21% (23% among films), against a bar of 11% and 64% for predicting no change", "least_change_taken_as_resolved": "26%"}, "refractive index": {"bar": "missed, with an error in a change of 4.1% among films, against a bar of 3.5% and 19% for predicting no change", "least_change_taken_as_resolved": "7%"}, "dielectric constant κ": {"bar": "missed, with an error in a change of 37% (45% among films), against a bar of 15% and 90% for predicting no change", "least_change_taken_as_resolved": "45%"}, "Tauc gap": {"bar": "missed, with an error in a change of 23%, against a bar of 9% and 39% for predicting no change", "least_change_taken_as_resolved": "26%"}, "mean bond length": {"bar": "missed, with an error in a change of 2.7% among films, against a bar of 2% and 22% for predicting no change", "least_change_taken_as_resolved": "4%"}, "mean coordination number": {"bar": "missed, with an error in a change of 13% (15% among films), against a bar of 10% and 69% for predicting no change", "least_change_taken_as_resolved": "17%"}}}, "atoms_in_the_cell": {"N": 34, "O": 25, "Si": 34, "Sr": 8}, "density_g_per_cm3": 3.185, "youngs_modulus_gpa": 140.553, "mean_coordination": 4.619, "mean_bond_length_angstrom": 2.003, "formation_energy_ev_per_atom": -1.91, "static_dielectric_constant": 8.577, "refractive_index": 1.826, "tauc_gap_ev": 5.1, "bulk_modulus_gpa": 96.436, "shear_modulus_gpa": 55.904, "electronic_dielectric_constant": 3.252, "hse06_gap_between_levels_at_gamma_ev": 3.917, "failures": [], "structure_from_the_learned_potential": {"cubic_cell_side_angstrom": 10.981, "positions_angstrom": {"N": [[8.873, 3.701, 1.72], [0.877, 9.262, 3.068], [4.766, 1.172, 10.426], [6.781, 4.787, 7.912], [6.535, 2.558, 9.351], [7.013, 3.82, 3.458], [2.599, 7.891, 7.209], [7.131, 0.881, 3.769], [6.341, 2.655, 5.873], [6.465, 6.651, 9.834], [0.234, 8.586, 5.686], [4.78, 6.637, 7.383], [6.453, 5.286, 1.234], [3.578, 3.272, 8.605], [1.329, 0.838, 1.583], [8.727, 3.219, 7.575], [0.838, 9.429, 8.546], [3.533, 2.972, 6.013], [2.634, 9.143, 0.877], [9.891, 0.591, 7.969], [10.52, 5.223, 0.766], [1.323, 0.949, 9.727], [8.459, 6.198, 2.891], [2.464, 2.322, 3.701], [1.216, 0.338, 4.992], [10.601, 2.484, 10.743], [8.104, 5.134, 5.577], [2.184, 5.119, 6.785], [8.718, 10.298, 1.951], [0.75, 2.976, 7.89], [1.88, 6.395, 1.091], [10.314, 10.576, 10.651], [1.802, 3.938, 10.438], [6.167, 6.512, 3.703]], "O": [[3.179, 10.731, 3.132], [5.773, 9.293, 9.88], [4.527, 4.503, 10.71], [4.392, 7.048, 0.279], [7.75, 9.372, 4.381], [10.743, 5.195, 3.645], [1.497, 3.7, 1.913], [4.168, 0.64, 5.273], [7.309, 7.656, 7.521], [10.742, 2.161, 3.34], [6.465, 2.492, 1.099], [7.609, 0.425, 10.661], [2.959, 5.997, 9.231], [8.591, 4.262, 10.086], [3.725, 5.012, 3.989], [4.028, 7.551, 5.004], [8.299, 8.884, 10.457], [5.062, 9.391, 6.591], [3.767, 7.333, 2.682], [4.89, 2.598, 3.676], [10.274, 2.311, 5.783], [10.96, 7.003, 7.812], [6.706, 7.969, 1.247], [4.886, 1.157, 7.7], [9.859, 10.87, 4.437]], "Si": [[6.362, 6.472, 8.093], [0.039, 10.819, 8.957], [10.093, 2.126, 7.422], [0.959, 2.648, 9.59], [4.494, 6.491, 3.862], [3.215, 4.497, 9.736], [9.655, 3.809, 0.237], [6.53, 2.348, 4.15], [4.816, 1.863, 6.24], [6.747, 8.232, 10.55], [6.983, 6.663, 2.145], [1.946, 10.106, 2.089], [0.85, 8.296, 7.284], [8.722, 10.318, 0.341], [0.392, 9.796, 4.564], [3.058, 6.277, 7.619], [1.226, 4.925, 0.809], [1.174, 2.272, 2.584], [8.263, 10.636, 3.483], [6.436, 1.523, 10.725], [7.193, 3.8, 1.775], [7.447, 5.325, 4.09], [2.761, 0.747, 4.388], [4.861, 2.153, 9.03], [5.455, 5.855, 10.955], [9.739, 5.122, 2.396], [2.456, 3.541, 7.242], [4.217, 8.057, 6.59], [7.686, 3.709, 8.882], [3.624, 3.414, 4.362], [3.101, 7.524, 1.152], [10.758, 1.263, 4.686], [0.309, 0.898, 0.181], [7.434, 3.932, 6.545]], "Sr": [[8.755, 7.709, 5.651], [10.965, 7.809, 10.367], [3.888, 2.413, 1.323], [5.416, 9.718, 4.081], [1.416, 6.937, 3.837], [3.389, 10.02, 9.563], [10.64, 4.989, 6.463], [7.031, 10.132, 8.003]]}}, "structure_relaxed_by_dft": {"cubic_cell_side_angstrom": 10.97, "positions_angstrom": {"N": [[8.868, 3.689, 1.731], [0.877, 9.239, 3.064], [4.765, 1.154, 10.416], [6.787, 4.792, 7.913], [6.513, 2.561, 9.347], [7.016, 3.804, 3.468], [2.611, 7.894, 7.202], [7.1, 0.858, 3.796], [6.321, 2.658, 5.878], [6.46, 6.646, 9.831], [0.234, 8.566, 5.685], [4.792, 6.642, 7.367], [6.454, 5.273, 1.241], [3.57, 3.277, 8.605], [1.329, 0.833, 1.578], [8.713, 3.202, 7.574], [0.86, 9.432, 8.524], [3.509, 2.96, 6.007], [2.631, 9.142, 0.861], [9.897, 0.584, 7.947], [10.503, 5.224, 0.76], [1.325, 0.959, 9.715], [8.455, 6.184, 2.897], [2.45, 2.315, 3.692], [1.2, 0.335, 4.984], [10.594, 2.484, 10.737], [8.113, 5.129, 5.579], [2.18, 5.121, 6.787], [8.734, 10.346, 1.937], [0.742, 2.963, 7.872], [1.871, 6.4, 1.106], [10.314, 10.561, 10.623], [1.778, 3.964, 10.409], [6.162, 6.502, 3.706]], "O": [[3.17, 10.717, 3.124], [5.773, 9.289, 9.865], [4.511, 4.498, 10.72], [4.393, 7.04, 0.294], [7.735, 9.328, 4.319], [10.746, 5.18, 3.637], [1.494, 3.698, 1.901], [4.151, 0.631, 5.267], [7.322, 7.655, 7.526], [10.716, 2.146, 3.319], [6.462, 2.467, 1.107], [7.623, 0.429, 10.614], [2.979, 6.008, 9.22], [8.573, 4.241, 10.086], [3.71, 5.018, 3.992], [4.026, 7.572, 4.998], [8.297, 8.877, 10.445], [5.08, 9.4, 6.587], [3.761, 7.345, 2.684], [4.881, 2.596, 3.677], [10.245, 2.314, 5.764], [0.008, 7.003, 7.838], [6.707, 7.962, 1.248], [4.845, 1.149, 7.695], [9.831, 10.851, 4.435]], "Si": [[6.364, 6.468, 8.091], [0.057, 10.814, 8.94], [10.083, 2.125, 7.406], [0.954, 2.654, 9.577], [4.49, 6.5, 3.861], [3.208, 4.502, 9.73], [9.642, 3.799, 0.247], [6.52, 2.343, 4.16], [4.801, 1.857, 6.233], [6.744, 8.223, 10.539], [6.982, 6.655, 2.153], [1.934, 10.093, 2.078], [0.871, 8.294, 7.275], [8.728, 10.317, 0.325], [0.388, 9.776, 4.556], [3.069, 6.28, 7.606], [1.218, 4.93, 0.806], [1.164, 2.268, 2.572], [8.253, 10.626, 3.473], [6.432, 1.514, 10.708], [7.185, 3.782, 1.785], [7.443, 5.313, 4.097], [2.748, 0.741, 4.381], [4.841, 2.148, 9.026], [5.454, 5.845, 10.958], [9.731, 5.111, 2.392], [2.445, 3.537, 7.238], [4.228, 8.065, 6.587], [7.672, 3.698, 8.877], [3.605, 3.41, 4.36], [3.096, 7.527, 1.153], [10.734, 1.26, 4.675], [0.31, 0.894, 0.179], [7.428, 3.931, 6.542]], "Sr": [[8.745, 7.719, 5.638], [10.949, 7.787, 10.338], [3.879, 2.385, 1.33], [5.404, 9.709, 4.073], [1.429, 6.905, 3.862], [3.382, 9.99, 9.518], [10.625, 5.009, 6.488], [7.048, 10.143, 7.995]]}}, "run_times": ["melt and quench on the learned potential PET-MAD-S 1.6 (with VASP's single points, to correct its pressure), 6 runs (99 to 104 atoms): 3,051 to 7,022 s each on 4 vCPUs (AMD EPYC, Intel Xeon).", "r²SCAN+rVV10 relaxation in VASP, 6 runs (99 to 104 atoms): 342 to 1,326 s each on 16 vCPUs (AMD EPYC, Intel Xeon).", "r²SCAN response to a field in VASP, 4 runs (101 to 104 atoms): 1,096 to 1,746 s each on 16 vCPUs (AMD EPYC).", "r²SCAN+rVV10 force constants in VASP, 4 runs (101 to 104 atoms): 495 to 1,150 s each on 16 vCPUs (AMD EPYC, Intel Xeon).", "r²SCAN+rVV10 elastic constants in VASP, 6 runs (99 to 104 atoms): 673 to 1,280 s each on 16 vCPUs (AMD EPYC, Intel Xeon).", "HSE06 levels in VASP, 4 runs (101 to 104 atoms): 154 to 221 s each on 16 vCPUs (AMD EPYC).", "r²SCAN optical spectrum in VASP, 4 runs (101 to 104 atoms): 365 to 647 s each on 16 vCPUs (AMD EPYC, Intel Xeon)."]}